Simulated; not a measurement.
{"what": "the F 1s, Zr 3d, Hf 4f and O 1s XPS lines at a defect", "defect": "a vacancy of O", "passivant": "F", "place": "0.7 Å into the orthorhombic Hf₀.₅Zr₀.₅O₂ from interface 1, orthorhombic Hf₀.₅Zr₀.₅O₂(100) under amorphous SiO₂", "stack": "orthorhombic Hf₀.₅Zr₀.₅O₂(100) on amorphous SiO₂", "series": ["XPS lines: the passivants of one O vacancy (at O137, a vacancy of O) in a stack of orthorhombic Hf₀.₅Zr₀.₅O₂(100) on amorphous SiO₂, by the passivant"], "model": "The clean cell has 261 atoms and is 11.3 × 11.3 Å in the plane. It repeats 13 Å of orthorhombic Hf₀.₅Zr₀.₅O₂ and 13 Å of amorphous SiO₂, with no vacuum. The periodic stack has 13 Å of orthorhombic Hf₀.₅Zr₀.₅O₂(100), at its own lattice, and 13 Å of amorphous SiO₂, with two abrupt interfaces and no hydrogen. The crystal's longest axis is normal to the interfaces, so it is polarised along them, and not across them. The glass was melted and quenched between the crystal's faces, with springs to keep the crystal whole, on the learned potential NEP89, and then annealed on the learned potential PET-MAD, while a restraint kept the layers from polarising along the normal. This one was chosen from 8 that r²SCAN relaxed, by their energies, gaps, built-in fields and odd coordinations. It was made with Hf, of which Zr then replaced half, in an ordered pattern. r²SCAN aged it by keeping whichever of 252 local disturbances lowered it, and relaxed its atoms and its period. It is one model of many possible local structures.", "method": "XPS binding energies by ΔSCF in VASP 6.6.1, with plane waves to 420 eV and PAW potentials, in the screened hybrid HSE06, the meta-GGA r²SCAN and the GGA PBEsol, each self-consistent. A binding energy is the total energy with one core electron taken from one atom, less the ground state's, with the atoms held. The valence electrons relax about the hole. The hole is spherical and has no spin, and the other core electrons are frozen, so there are no multiplets, spin–orbit splittings, satellites or widths. The structures were relaxed beforehand in our DFT code's HSE06. The runs have the one k-point (¼, ¼, ¼). The electron leaves the cell, and the hole's periodic images are removed by this study's own solution of Komsa and Pasquarello's model, with the layers' calculated optical permittivities. That leaves a lone hole at its nearest interface, with the thick layer on each side going on for ever, and with any layer of under 8.5 Å between them as it is. No layer has free carriers. The defect has the lowest form that a search found near its site, from starts that were built by rule or proposed by learned potentials. It's named as it was built, and its bonds show what it became. Only a few of the added and near atoms have a hole. Most near ones were picked for a bond to an added atom or for the largest change of their potential in our DFT code, so they aren't typical. Each charge has the spin that a search for lower electronic states found in our DFT code, and keeps it with the hole. Of the charges that stayed at the defect, those given are up to three that HSE06 has lowest as the Fermi level crosses the gap of orthorhombic Hf₀.₅Zr₀.₅O₂, with the one at its top, and the neutral one of a bare O vacancy. None under −4 was tried, and those over +4 only for some impurities and added protons. The defect's own images are removed by that model too, with static permittivities, and its cell is lined up with the clean stack at the far atoms. The PAW files are F, Hf_sv_GW, O, Si_GW and Zr_sv. VASP's warning from BRMIX comes once, as a charged cell's run starts from neutral atoms' densities, and is harmless there. Where mixing didn't settle, a run went on by direct minimisation, and any error from FEXCP is that first try's.", "known_errors": "Against measurements, this study's HSE06 values (r²SCAN's at metals) were off on average by 0.32 eV (28.4%) in 55 shifts of atoms at interfaces or defects (with the right sign in 50 of the 51 of 0.3 eV or more), 0.33 eV (12.1%) in 16 shifts between layers (with the right sign in 16 of the 16 of 0.3 eV or more) and 0.42 eV (42% of a typical shift of 1 eV) in 38 lines counted from another element's or from a metal's Fermi level. Our marks are 25% with nine right signs in ten for each of the first two groups, and 0.5 eV for the third. By those, the first misses. Without GeO₂'s values, whose miss led us to change Ge's PAW file, the first group was 0.29 eV (26.6%) off, and the first misses. 49 more measured values have no calculated one. A measured peak's assignment to a bonding is itself often inferred, and some were measured on another shell, as Ga's and Ge's 3d. Of the shifts in the first two groups, O's 12 were 0.50 eV (32.1%) off. As a test of the frozen core, HSE06's shifts between gas molecules were set against all-electron ΔSCF in PySCF: F 1s was, on average over 9 shifts, 0.05 eV (3%) off, mostly too large; Zr 3d was, in one shift, 0.09 eV (4%) too large; Hf 4f was, on average over 3 shifts, 0.29 eV (21%) too large; O 1s was, on average over 15 shifts, 0.02 eV (1%) off. In r²SCAN, a cell of twice the area moved six shifts in three clean stacks by up to 0.04 eV (4% of a shift of 1 eV), and a 4 × 4 mesh of k-points by up to 0.01. A shift between two layers includes this model's interface dipole. Its error can only be judged from the band offsets, which have the functional's own error too. Over this study's defects the size checks average 0.02, 0.03 and 0.07 eV at charges 0, ±1 and ±2 (about 9, 3 and 6% of the initial-state changes), though far-reaching forms have none. At ±3 and ±4, where few have one, the correction for the defect's images averages 0.4 eV (25%). No higher charge has one, so those are the least sure. ", "notes": ["An unpaired electron splits the lines of the atoms that it lies on, and the values are of the mean.", "No value is given where the hole moves an electron from one of the defect's orbitals to another, which sudden photoemission need not do. That is so in HSE06, r²SCAN and PBEsol for Hf49 in charge 0.", "No value is given where a run didn't converge or gave no result. That is so in HSE06 for Hf49 in charge −1."], "conventions": "A shift is positive where the binding energy is higher, and counts from a layer's mean line in the clean stack: Zr 3d, Hf 4f and O 1s from that of the orthorhombic Hf₀.₅Zr₀.₅O₂. A mean line is that of the layer's regular inner atoms, with their mean initial state and the mean screening of up to three of them. A shift's initial-state part is that of the core's Kohn–Sham level in the ground state, and its final-state part is the rest, which comes from how the hole is screened. Each binding energy is calculated as a difference from the same line in a gas, and put on an absolute scale by the measured F 1s at 694.23 eV in HF (as given in Huang, J. Chem. Theory Comput., 20, 7990, 2024) and O 1s at 539.9 eV in H₂O (as given in Huang, J. Chem. Theory Comput., 20, 7990, 2024). A shift uses no measured value. The valence edge of orthorhombic Hf₀.₅Zr₀.₅O₂ is its bulk's, at the layer's middle in the clean stack, in each functional's own bands, and a crystal's includes spin–orbit coupling. Its distance from this cell's last filled level is our DFT code's, with r²SCAN's for PBEsol. A measurement from the Fermi level is higher by that level's height over the edge. An IAO charge is an atom's charge in our DFT code's intrinsic atomic orbitals, in HSE06, without the hole. Atoms keep their numbers in the clean stack. A depth counts from the plane that divides two layers, which an interface's own atoms can lie on either side of. Interface 1 is orthorhombic Hf₀.₅Zr₀.₅O₂(100) under amorphous SiO₂. Interface 2 is orthorhombic Hf₀.₅Zr₀.₅O₂(100) over amorphous SiO₂. Added atoms follow the last. A change is an atom's binding energy with the defect, less its own in the clean stack. Places in Å count from the defect's centre, with z across the layers.", "mean_lines_of_the_clean_stack": [{"line": "Hf 4f", "layer": "orthorhombic Hf₀.₅Zr₀.₅O₂", "inner_atoms": 15, "of_which_a_hole_counts_in_the_mean": 3, "shift_eV": "the zero", "Hf 4f binding energy from the valence edge of orthorhombic Hf₀.₅Zr₀.₅O₂, less that of gaseous HfF₄ from the vacuum, eV": {"HSE06": -11.66, "r²SCAN": -10.88, "PBEsol": -10.62}, "standard_deviation_of_their_initial_state_shifts_in_PBEsol_eV": 0.1, "slope_of_the_layer's_initial_state_shifts_along_z_in_PBEsol_eV_per_nm": 0.14, "part of the line that is screening by the other layers, in the continuum model, eV": 0.06}, {"line": "Zr 3d", "layer": "orthorhombic Hf₀.₅Zr₀.₅O₂", "inner_atoms": 15, "of_which_a_hole_counts_in_the_mean": 3, "shift_eV": "the zero", "Zr 3d binding energy from the valence edge of orthorhombic Hf₀.₅Zr₀.₅O₂, less that of gaseous ZrF₄ from the vacuum, eV": {"HSE06": -11.93, "r²SCAN": -11.14, "PBEsol": -10.85}, "standard_deviation_of_their_initial_state_shifts_in_PBEsol_eV": 0.07, "slope_of_the_layer's_initial_state_shifts_along_z_in_PBEsol_eV_per_nm": 0.14, "part of the line that is screening by the other layers, in the continuum model, eV": 0.05}, {"line": "O 1s", "layer": "orthorhombic Hf₀.₅Zr₀.₅O₂", "inner_atoms": 46, "of_which_a_hole_counts_in_the_mean": 3, "shift_eV": "the zero", "O 1s binding energy from the valence edge of orthorhombic Hf₀.₅Zr₀.₅O₂, eV": {"HSE06": 527.29, "r²SCAN": 527.99, "PBEsol": 528.4}, "standard_deviation_of_their_initial_state_shifts_in_PBEsol_eV": 0.2, "slope_of_the_layer's_initial_state_shifts_along_z_in_PBEsol_eV_per_nm": 0.14, "part of the line that is screening by the other layers, in the continuum model, eV": 0.05}, {"line": "O 1s", "layer": "amorphous SiO₂", "inner_atoms": 40, "of_which_a_hole_counts_in_the_mean": 3, "shift_eV": {"HSE06": 1.84, "r²SCAN": 1.93, "PBEsol": 1.84}, "O 1s binding energy from the valence edge of orthorhombic Hf₀.₅Zr₀.₅O₂, eV": {"HSE06": 529.13, "r²SCAN": 529.92, "PBEsol": 530.24}, "standard_deviation_of_their_initial_state_shifts_in_PBEsol_eV": 0.16, "slope_of_the_layer's_initial_state_shifts_along_z_in_PBEsol_eV_per_nm": -0.28, "part of the line that is screening by the other layers, in the continuum model, eV": -0.11}], "the_same_atoms_in_the_clean_stack": [{"atom": "Zr45", "place": "1.5 Å into the orthorhombic Hf₀.₅Zr₀.₅O₂ from interface 1", "bonds_angstrom": {"O137": 1.933, "O100": 2.097, "O117": 2.146, "O127": 2.158, "O134": 2.162, "O101": 2.255, "O225": 2.292}, "iao_charge": 1.57, "Zr 3d shift, eV": {"HSE06": -0.36, "r²SCAN": -0.33, "PBEsol": -0.31}, "parts_of_PBEsol's_shift_eV": {"initial_state": -0.43, "final_state": 0.12}}, {"atom": "Hf49", "place": "0.7 Å into the orthorhombic Hf₀.₅Zr₀.₅O₂ from interface 1", "bonds_angstrom": {"O137": 1.983, "O229": 2.004, "O126": 2.096, "O132": 2.162, "O115": 2.263, "O205": 2.331}, "iao_charge": 1.63, "Hf 4f shift, eV": {"HSE06": 0.27, "r²SCAN": 0.26, "PBEsol": 0.25}, "parts_of_PBEsol's_shift_eV": {"initial_state": 0.08, "final_state": 0.17}}, {"atom": "O225", "place": "at interface 1", "bonds_angstrom": {"Si177": 1.631, "Hf46": 2.125, "Zr45": 2.292}, "bond_angles_degrees": [92, 101, 131], "iao_charge": -0.86, "O 1s shift, eV": {"HSE06": 0.46, "r²SCAN": 0.49, "PBEsol": 0.46}, "parts_of_PBEsol's_shift_eV": {"initial_state": -0.21, "final_state": 0.67}}], "with_the_defect": [{"charge": "+1", "net_spin_moment_mu_B": 0, "Fermi levels at which our DFT code's HSE06 has it lowest of the charges that stayed at the defect, in eV over the valence edge of orthorhombic Hf₀.₅Zr₀.₅O₂ where that layer comes nearest, in a gap of 5.57 eV": [0.0, 5.34], "place": "0.7 Å into the orthorhombic Hf₀.₅Zr₀.₅O₂ from interface 1", "new_bonds_angstrom": {"Zr45–F262": 2.07, "Hf49–O106": 2.61, "Hf49–O250": 2.56, "Hf49–F262": 2.17}, "atoms_with_a_hole": [{"atom": "F262", "which": "added", "place": "0.7 Å into the orthorhombic Hf₀.₅Zr₀.₅O₂ from interface 1", "bonds_angstrom": {"Zr45": 2.066, "Hf49": 2.166}, "bond_angles_degrees": [123], "iao_charge": -0.49, "F 1s binding energy from the valence edge of orthorhombic Hf₀.₅Zr₀.₅O₂, eV": {"HSE06": 682.7, "r²SCAN": 683.49, "PBEsol": 683.65}}, {"atom": "Zr45", "which": "bonded to the added F", "place": "1.6 Å into the orthorhombic Hf₀.₅Zr₀.₅O₂ from interface 1", "bonds_angstrom": {"O100": 2.06, "F262": 2.066, "O117": 2.08, "O101": 2.136, "O127": 2.14, "O134": 2.148, "O225": 2.213}, "iao_charge": 1.64, "Zr 3d shift, eV": {"HSE06": 0.48, "r²SCAN": 0.46, "PBEsol": 0.43}, "parts_of_PBEsol's_shift_eV": {"initial_state": 0.3, "final_state": 0.13}, "change_eV": {"HSE06": 0.84, "r²SCAN": 0.79, "PBEsol": 0.73}, "parts_of_PBEsol's_change_eV": {"initial_state": 0.72, "final_state": 0.01}}, {"atom": "Hf49", "which": "bonded to the added F", "place": "0.7 Å into the orthorhombic Hf₀.₅Zr₀.₅O₂ from interface 1", "bonds_angstrom": {"O229": 1.986, "O132": 2.086, "O126": 2.093, "F262": 2.166, "O115": 2.237, "O205": 2.361, "O250": 2.56, "O106": 2.609}, "iao_charge": 1.67, "Hf 4f shift, eV": {"HSE06": 1.05, "r²SCAN": 1.0, "PBEsol": 0.94}, "parts_of_PBEsol's_shift_eV": {"initial_state": 0.78, "final_state": 0.16}, "change_eV": {"HSE06": 0.78, "r²SCAN": 0.74, "PBEsol": 0.69}, "parts_of_PBEsol's_change_eV": {"initial_state": 0.7, "final_state": -0.01}}, {"atom": "O225", "which": "3.0 Å from the defect's centre", "place": "0.1 Å into the orthorhombic Hf₀.₅Zr₀.₅O₂ from interface 1", "bonds_angstrom": {"Si177": 1.643, "Hf46": 2.155, "Zr45": 2.213}, "bond_angles_degrees": [95, 100, 131], "iao_charge": -0.85, "O 1s shift, eV": {"HSE06": 0.84, "r²SCAN": 0.84, "PBEsol": 0.79}, "parts_of_PBEsol's_shift_eV": {"initial_state": 0.15, "final_state": 0.64}, "change_eV": {"HSE06": 0.37, "r²SCAN": 0.35, "PBEsol": 0.32}, "parts_of_PBEsol's_change_eV": {"initial_state": 0.36, "final_state": -0.04}}], "near_atoms_angstrom": {"F262": [0.0, 0.0, 0.0], "Zr45": [-1.82, 0.43, -0.88], "Hf49": [1.67, 1.38, 0.01], "O229": [0.87, 1.51, 1.82], "O115": [2.01, -0.06, -1.67], "O100": [-0.64, 0.49, -2.57], "O196": [1.12, -2.43, 0.54], "O127": [-1.79, -1.68, -1.24], "O126": [0.37, 2.55, -1.15], "O244": [-1.51, 0.41, 2.49], "Si176": [0.05, 0.63, 2.88], "O205": [2.76, -0.51, 0.9], "Si159": [0.42, -2.19, 2.05], "O225": [-2.18, 2.01, 0.63], "O135": [-1.06, -2.44, 1.5], "O138": [0.69, -0.87, 2.91], "Hf50": [-0.64, -3.05, -0.42]}, "PBEsol's initial-state changes of the near atoms' lines, with no hole, eV": {"Zr45 3d": 0.72, "Hf49 4f": 0.7, "O229 1s": 0.34, "O115 1s": 0.24, "O100 1s": 0.27, "O196 1s": 0.28, "O127 1s": 0.23, "O126 1s": 0.17, "O244 1s": 0.29, "Si176 2p": 0.31, "O205 1s": 0.2, "Si159 2p": 0.25, "O225 1s": 0.36, "O135 1s": 0.28, "O138 1s": 0.29, "Hf50 4f": 0.21}}, {"charge": "0", "net_spin_moment_mu_B": 1, "hirshfeld_spins_in_dft's_HSE06": {"Zr45": 0.55}, "Fermi levels at which our DFT code's HSE06 has it lowest of the charges that stayed at the defect, in eV over the valence edge of orthorhombic Hf₀.₅Zr₀.₅O₂ where that layer comes nearest, in a gap of 5.57 eV": [5.36, 5.52], "place": "0.7 Å into the orthorhombic Hf₀.₅Zr₀.₅O₂ from interface 1", "new_bonds_angstrom": {"Zr45–F262": 2.13, "Hf49–F262": 2.12}, "atoms_with_a_hole": [{"atom": "F262", "which": "added", "place": "0.7 Å into the orthorhombic Hf₀.₅Zr₀.₅O₂ from interface 1", "bonds_angstrom": {"Hf49": 2.119, "Zr45": 2.128}, "bond_angles_degrees": [123], "iao_charge": -0.5, "F 1s binding energy from the valence edge of orthorhombic Hf₀.₅Zr₀.₅O₂, eV": {"HSE06": 682.1, "r²SCAN": 683.01, "PBEsol": 683.32}}, {"atom": "Zr45", "which": "bonded to the added F", "place": "1.6 Å into the orthorhombic Hf₀.₅Zr₀.₅O₂ from interface 1", "bonds_angstrom": {"F262": 2.128, "O117": 2.13, "O127": 2.138, "O100": 2.158, "O134": 2.17, "O101": 2.193, "O225": 2.344}, "iao_charge": 1.34, "Zr 3d shift, eV": {"HSE06": -1.87, "r²SCAN": -1.55, "PBEsol": -1.16}, "parts_of_PBEsol's_shift_eV": {"initial_state": -0.39, "final_state": -0.77}, "change_eV": {"HSE06": -1.51, "r²SCAN": -1.22, "PBEsol": -0.85}, "parts_of_PBEsol's_change_eV": {"initial_state": 0.03, "final_state": -0.88}}, {"atom": "Hf49", "which": "bonded to the added F", "place": "0.7 Å into the orthorhombic Hf₀.₅Zr₀.₅O₂ from interface 1", "bonds_angstrom": {"O229": 2.001, "O126": 2.072, "O132": 2.075, "F262": 2.119, "O115": 2.181, "O205": 2.333, "O106": 2.644}, "iao_charge": 1.68}, {"atom": "O225", "which": "3.2 Å from the defect's centre", "place": "at interface 1", "bonds_angstrom": {"Si177": 1.628, "Hf46": 2.08, "Zr45": 2.344}, "bond_angles_degrees": [90, 99, 133], "iao_charge": -0.85, "O 1s shift, eV": {"HSE06": 0.28, "r²SCAN": 0.4, "PBEsol": 0.47}, "parts_of_PBEsol's_shift_eV": {"initial_state": -0.03, "final_state": 0.5}, "change_eV": {"HSE06": -0.18, "r²SCAN": -0.09, "PBEsol": 0.01}, "parts_of_PBEsol's_change_eV": {"initial_state": 0.18, "final_state": -0.17}}], "near_atoms_angstrom": {"F262": [0.0, 0.0, 0.0], "Hf49": [1.63, 1.36, -0.03], "Zr45": [-1.89, 0.44, -0.87], "O229": [0.82, 1.61, 1.79], "O115": [2.01, -0.03, -1.66], "O196": [1.11, -2.38, 0.56], "O100": [-0.57, 0.59, -2.56], "O127": [-1.83, -1.66, -1.27], "O205": [2.73, -0.47, 0.91], "O126": [0.45, 2.65, -1.14], "Si176": [0.01, 0.73, 2.86], "Si159": [0.39, -2.09, 2.05], "O135": [-1.08, -2.34, 1.49], "O244": [-1.55, 0.5, 2.51], "O138": [0.67, -0.76, 2.9], "Hf50": [-0.65, -2.98, -0.42], "O225": [-2.24, 2.15, 0.69]}, "PBEsol's initial-state changes of the near atoms' lines, with no hole, eV": {"Hf49 4f": 0.51, "Zr45 3d": 0.03, "O229 1s": 0.2, "O115 1s": 0.11, "O196 1s": 0.13, "O100 1s": 0.11, "O127 1s": 0.26, "O205 1s": 0.07, "O126 1s": 0.08, "Si176 2p": 0.15, "Si159 2p": 0.08, "O135 1s": 0.12, "O244 1s": 0.17, "O138 1s": 0.12, "Hf50 4f": 0.07, "O225 1s": 0.18}}, {"charge": "−1", "net_spin_moment_mu_B": 0, "Fermi levels at which our DFT code's HSE06 has it lowest of the charges that stayed at the defect, in eV over the valence edge of orthorhombic Hf₀.₅Zr₀.₅O₂ where that layer comes nearest, in a gap of 5.57 eV": [5.54, 5.57], "place": "0.7 Å into the orthorhombic Hf₀.₅Zr₀.₅O₂ from interface 1", "new_bonds_angstrom": {"Zr45–F262": 2.16, "Hf49–F262": 2.11}, "atoms_with_a_hole": [{"atom": "F262", "which": "added", "place": "0.7 Å into the orthorhombic Hf₀.₅Zr₀.₅O₂ from interface 1", "bonds_angstrom": {"Hf49": 2.109, "Zr45": 2.161}, "bond_angles_degrees": [125], "iao_charge": -0.51, "F 1s binding energy from the valence edge of orthorhombic Hf₀.₅Zr₀.₅O₂, eV": {"HSE06": 681.85, "r²SCAN": 682.71, "PBEsol": 682.96}}, {"atom": "Zr45", "which": "bonded to the added F", "place": "1.8 Å into the orthorhombic Hf₀.₅Zr₀.₅O₂ from interface 1", "bonds_angstrom": {"O127": 2.075, "O117": 2.098, "F262": 2.161, "O100": 2.171, "O101": 2.172, "O134": 2.226, "O225": 2.452}, "iao_charge": 1.27, "Zr 3d shift, eV": {"HSE06": -2.55, "r²SCAN": -2.15, "PBEsol": -1.8}, "parts_of_PBEsol's_shift_eV": {"initial_state": -1.08, "final_state": -0.72}, "change_eV": {"HSE06": -2.19, "r²SCAN": -1.83, "PBEsol": -1.49}, "parts_of_PBEsol's_change_eV": {"initial_state": -0.65, "final_state": -0.84}}, {"atom": "Hf49", "which": "bonded to the added F", "place": "0.8 Å into the orthorhombic Hf₀.₅Zr₀.₅O₂ from interface 1", "bonds_angstrom": {"O229": 2.008, "O126": 2.049, "O132": 2.074, "F262": 2.109, "O115": 2.149, "O205": 2.4, "O106": 2.716}, "iao_charge": 1.68, "Hf 4f shift, eV": {"r²SCAN": -0.17, "PBEsol": -0.1}, "parts_of_PBEsol's_shift_eV": {"initial_state": 0.35, "final_state": -0.45}, "change_eV": {"r²SCAN": -0.42, "PBEsol": -0.35}, "parts_of_PBEsol's_change_eV": {"initial_state": 0.27, "final_state": -0.62}}, {"atom": "O225", "which": "3.1 Å from the defect's centre", "place": "0.1 Å into the orthorhombic Hf₀.₅Zr₀.₅O₂ from interface 1", "bonds_angstrom": {"Si177": 1.619, "Hf46": 2.068, "Zr45": 2.452}, "bond_angles_degrees": [91, 97, 132], "iao_charge": -0.87, "O 1s shift, eV": {"HSE06": -0.05, "r²SCAN": 0.03, "PBEsol": 0.05}, "parts_of_PBEsol's_shift_eV": {"initial_state": -0.54, "final_state": 0.59}, "change_eV": {"HSE06": -0.51, "r²SCAN": -0.46, "PBEsol": -0.41}, "parts_of_PBEsol's_change_eV": {"initial_state": -0.33, "final_state": -0.08}}], "near_atoms_angstrom": {"F262": [0.0, 0.0, 0.0], "Hf49": [1.66, 1.3, -0.03], "Zr45": [-1.87, 0.36, -1.03], "O229": [0.9, 1.56, 1.81], "O100": [-0.31, 0.63, -2.51], "O115": [2.13, -0.08, -1.61], "O196": [1.16, -2.42, 0.56], "O127": [-1.78, -1.7, -1.25], "O126": [0.57, 2.65, -1.12], "Si176": [0.09, 0.67, 2.87], "O244": [-1.47, 0.47, 2.53], "Si159": [0.45, -2.14, 2.06], "O135": [-1.02, -2.39, 1.51], "O205": [2.8, -0.56, 0.98], "O225": [-2.18, 2.1, 0.67], "Hf50": [-0.59, -3.02, -0.41], "O138": [0.73, -0.82, 2.93]}, "PBEsol's initial-state changes of the near atoms' lines, with no hole, eV": {"Hf49 4f": 0.27, "Zr45 3d": -0.65, "O229 1s": -0.1, "O100 1s": -0.27, "O115 1s": -0.13, "O196 1s": -0.06, "O127 1s": 0.13, "O126 1s": -0.19, "Si176 2p": -0.17, "O244 1s": -0.21, "Si159 2p": -0.17, "O135 1s": -0.16, "O205 1s": -0.25, "O225 1s": -0.33, "Hf50 4f": -0.1, "O138 1s": -0.17}}], "agreement_of_the_functionals_on_the_changes": {"margin": 0.1, "all methods": {"on_each_atom's_sign": {"agree": 7, "disagree": 0, "too_close_to_tell": 1}, "on_each_pair's_order": {"agree": 26, "disagree": 0, "too_close_to_tell": 2}}, "PBEsol against r²SCAN": {"on_each_atom's_sign": {"agree": 7, "disagree": 0, "too_close_to_tell": 1}, "on_each_pair's_order": {"agree": 26, "disagree": 0, "too_close_to_tell": 2}, "mean_difference": 0.0988, "mean_absolute_difference_as_percent_of_the_mean_size": 18.1, "mean_absolute_difference_in_changes_between_atoms_as_percent_of_their_mean_size": 17.4}, "HSE06 against r²SCAN": {"on_each_atom's_sign": {"agree": 6, "disagree": 0, "too_close_to_tell": 1}, "on_each_pair's_order": {"agree": 20, "disagree": 0, "too_close_to_tell": 1}, "mean_difference": -0.0971, "mean_absolute_difference_as_percent_of_the_mean_size": 16.4, "mean_absolute_difference_in_changes_between_atoms_as_percent_of_their_mean_size": 15.9}}, "median minutes for one hole on 32 CPUs, with each functional starting from the last one's orbitals": {"PBEsol": 7.4, "r²SCAN": 7.2, "HSE06": 40.8}, "run_times": ["single points of the ground state in VASP, in PBEsol, then r²SCAN, then HSE06, 4 runs (261 atoms): 4,635 to 6,918 s each on 32 vCPUs (AMD EPYC, Intel Xeon).", "single points with a core hole in VASP, in PBEsol, then r²SCAN, then HSE06, 27 runs (261 atoms): 2,301 to 24,130 s each on 32 vCPUs (AMD EPYC, Intel Xeon).", "single points with a core hole in VASP, in PBEsol, then r²SCAN (261 atoms): 1,462 s on 32 vCPUs (Intel Xeon).", "single points with a core hole and no empty bands in VASP, from PBEsol's ground state, in PBEsol, then r²SCAN (261 atoms): 1,799 s on 32 vCPUs (Intel Xeon)."]}